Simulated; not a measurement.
{"subject": "A step of wet etching: the Si–C bond of Si(OSiH₃)₃–CH₃, attacked in water by F⁻, with 3 further water molecules", "context": "The cluster is a free molecule that stands for one site of a low-k organosilicate, with no lattice to hold it. The etchant is met in ammonium fluoride and buffered HF. Clusters and etchants are crossed systematically, so this needn't be a workable etch, and one step's rate isn't a film's etch rate.", "cluster_smiles": "[SiH3]O[Si:1](O[SiH3])(O[SiH3])[CH3:2]", "etchant_smiles": "[F-:3]", "numbered_atoms": "1 is the centre, 2 leaves it, and 3 or an atom like it attacks. Protons on N, O, S and halogens are free to move, so the names are of the starting forms.", "total_charge": -1, "method": {"search": "A learned potential (OrbMol-v2), with a correction for the solvent that we fitted to DFT, searched at random for the complexes, intermediates and saddles, with protons passing directly or by way of the other molecules. It kept only paths on which the named etchant breaks the named bond, though a water may bind the centre too, and which leave the cluster's other bonds whole. So an attack by another of the molecules, on another bond or on a capping group may be faster. Most of that search ran on a quicker network that we taught to copy the potential, which then refined the lowest. All structures are closed shells, so no path by way of radicals, or of the solid's own electrons and holes, was searched.", "structures_and_vibrations": "B3LYP-D4 in PySCF, in a C-PCM continuum of water with SMD's radii (but at least 2 Å for metals), then converged the lowest candidates, followed each saddle downhill to both its ends by relaxations in short steps, and gave the vibrations, by differences of its forces. Its basis is def2-SVP on H to F, and def2-TZVP on heavier atoms without the main groups' f functions, with diffuse functions on N, chalcogens and halogens. Every structure, vibration and energy here is from DFT or beyond. ", "energies": "Final energies are single points by PySCF, in the def2-TZVPD basis with density fitting, in SMD's continuum of water at 25 °C, with SMD18's radii for Br and I and at least 2 Å for each metal. Elements past Kr have def2's scalar-relativistic core potentials, and there is no other relativity, no spin–orbit coupling and no counterpoise correction. The second continuum is C-PCM, with 1.2 times the van der Waals radii (1.32 Å for H, and at least 2.4 Å for metals) and no surface tensions. The values in a vacuum are on the same structures. There most ions with two or more negative charges don't bind their last electrons, which only the basis holds in. CCSD(T) is a composite estimate of its basis limit in a vacuum, with ωB97M-V's solvation energy added: Hartree–Fock in quadruple zeta, MP2's correlation extrapolated from triple and quadruple zeta (both by PySCF), and Psi4's DLPNO-CCSD(T) less its local MP2 in triple zeta, with its normal cut-offs, but for a tight one on pairs and looser ones on triples. The bases are jun-cc-pV(n+d)Z for H, B to F and Al to Cl, cc-pwCVnZ for the d block, and aug-cc-pwCVnZ less its highest diffuse shell for the heavier p block, with core potentials from Cu on. The d block's outer cores and the heavier p block's d shells are correlated, and other cores are frozen. On 14 small reactions of ours, the local approximation was 0.014 eV (0.6% of their mean size) from canonical CCSD(T) on average, and at most 0.04 eV (3%), and bound every complex a little too weakly.", "charges_and_bond_orders": "Charges, Wiberg's bond orders (both in intrinsic atomic orbitals) and frontier levels are ωB97M-V's in SMD. Atoms are numbered by their lines in that point's own structure, and angles are in degrees.", "free_energies": "A free energy adds to each method's energy the zero-point and thermal terms of a rigid rotor and harmonic oscillator, with Grimme's free-rotor entropy for soft modes, at 1 mol/L. Each state is the lowest arrangement that was found for it, with no symmetry number or entropy of conformers, so values are for one bond. Changes of conformer and of hydrogen bonds, the moves of protons away from an intermediate's centre or within the reactants' and products' complexes, and a metal's uptake of water are all taken to be fast.", "barriers_and_rates": "The barrier is the largest rise in free energy along the path, from the separate reactants, their complex, or any intermediate that is reached before that rise's top. B3LYP-D4, with estimated thermal terms, judges which minima off the path are so reached. But where such a minimum seemed deep enough to raise the barrier, and its way in lay within about 30 kJ/mol of that top, ωB97M-V at 25 °C settles it for all methods. Every method's barrier is along the path that is lowest by ωB97M-V, which needn't be its own lowest. Rates are Eyring's, with no tunnelling or recrossing. The continuum is that of pure water at 25 °C at every temperature, which is a rough stand-in for a hot or concentrated bath, and its own entropy is counted in the energy. Bringing molecules together costs a gas's entropy here, so a barrier from the separate reactants probably grows too fast with temperature, by roughly 15 kJ/mol in 100 K, and these rates give no reliable activation energy."}, "known_errors": "These calculations missed their check against measurements, in every method. On 31 measured rates of molecules in water, ωB97M-V's barriers are 13 kJ/mol (17%) off on average, which is over a hundredfold in rate. It orders 49 of 53 clearly different pairs of molecules' rates rightly, but its differences are about as far off as the measured ones are large. Against 19 etch rates of Si, Ge and their compounds, each taken as one site's barrier, it's 27 kJ/mol (30%) off, and orders only 16 of 21 clear pairs rightly, so it doesn't predict selectivities. Its 22 activation energies are 30 kJ/mol (51%) too low on average. No molecule tested an oxidation, fluoride's attack on Si, or any bond of Si or Ge but Si–O, and nothing tested HfO₂, ZrO₂, a low-k film or any III–V compound but AlN. In our own tests, three new searches in place of the one, with an earlier and less thorough way of following them up, moved 102 barriers by 4 kJ/mol (6%) on average, 13 of them by over 10, and by at most 26. Converging and vibrating the structures again in a triple-zeta basis on every atom moved 21 smaller cases' barriers by 1.2 kJ/mol (1.4%) on average, and by at most 4. The forces leave out the grid's response. Adding it, on a finer grid, moved 34 structures' free energies by 0.3 kJ/mol on average (0.4% of a typical barrier), and by at most 3.", "separate_reactants": {"about": "The zero of every level is the cluster alone at 1 mol/L, and the etchant together with its waters at 1 mol/L, each in the continuum.", "cluster": {"centre": "Si2", "centre's_charge": 1.84, "centre's_neighbours": [{"atoms": "Si2–C1", "group": "CH₃, which leaves", "length_ang": 1.834, "bond_order": 0.82, "charge": -0.93}, {"atoms": "Si2–O3", "group": "O(Si)", "length_ang": 1.637, "bond_order": 0.72, "charge": -1.01, "hydrogen_bonds_accepted": 0, "angle_from_the_leaving_atom": 111}, {"atoms": "Si2–O5", "group": "O(Si)", "length_ang": 1.637, "bond_order": 0.72, "charge": -1.01, "hydrogen_bonds_accepted": 0, "angle_from_the_leaving_atom": 111}, {"atoms": "Si2–O7", "group": "O(Si)", "length_ang": 1.637, "bond_order": 0.72, "charge": -1.01, "hydrogen_bonds_accepted": 0, "angle_from_the_leaving_atom": 111}], "highest_filled_eV": -10.901, "lowest_empty_eV": 0.839}, "etchant_with_its_waters": {"molecules": "F⁻ + 3 H₂O", "highest_filled_eV": -11.043, "imaginary_modes_counted_as_real_per_cm": ["44i"]}}, "mechanism": "associative: the centre takes a new group, and the bond breaks afterwards", "lowest_path_found": [{"point": "the reactants' complex", "molecules": "Si₄CH₁₂O₃ + F⁻ + 3 H₂O", "free_energy_at_25_C_kJ_per_mol": {"ωB97M-V": 43.1, "PBE0-D3(BJ)": 44.2, "r²SCAN-D4": 39.7, "LC-ωPBE-D3(BJ)": 46.7, "CCSD(T)": 47.3, "ωB97M-V in C-PCM": 48.1}, "energy_without_thermal_terms_by_ωB97M-V_kJ_per_mol": -29.3, "centre": "Si3", "centre's_charge": 1.83, "centre's_neighbours": [{"atoms": "Si3–C8", "group": "CH₃, which leaves", "length_ang": 1.832, "bond_order": 0.82, "charge": -0.93}, {"atoms": "Si3–O2", "group": "O(Si)", "length_ang": 1.628, "bond_order": 0.74, "charge": -1.0, "hydrogen_bonds_accepted": 0, "angle_from_the_leaving_atom": 113}, {"atoms": "Si3–O4", "group": "O(Si)", "length_ang": 1.64, "bond_order": 0.72, "charge": -1.0, "hydrogen_bonds_accepted": 1, "angle_from_the_leaving_atom": 110}, {"atoms": "Si3–O6", "group": "O(Si)", "length_ang": 1.653, "bond_order": 0.69, "charge": -1.0, "hydrogen_bonds_accepted": 2, "angle_from_the_leaving_atom": 111}]}, {"point": "saddle 1", "what": "Between the two ends of its descents, Si3–F9 forms.", "unstable_mode_per_cm": "112i", "that_mode_mostly_changes": ["Si3–F9"], "free_energy_at_25_C_kJ_per_mol": {"ωB97M-V": 54.9, "PBE0-D3(BJ)": 67.6, "r²SCAN-D4": 53.8, "LC-ωPBE-D3(BJ)": 67.6, "CCSD(T)": 64.1, "ωB97M-V in C-PCM": 57.4}, "energy_without_thermal_terms_by_ωB97M-V_kJ_per_mol": -23.8, "centre": "Si3", "centre's_charge": 1.79, "centre's_neighbours": [{"atoms": "Si3–C8", "group": "CH₃, which leaves", "length_ang": 1.853, "bond_order": 0.81, "charge": -0.91}, {"atoms": "Si3–O2", "group": "O(Si)", "length_ang": 1.665, "bond_order": 0.68, "charge": -0.99, "hydrogen_bonds_accepted": 1, "angle_from_the_leaving_atom": 117}, {"atoms": "Si3–O4", "group": "O(Si)", "length_ang": 1.653, "bond_order": 0.71, "charge": -1.0, "hydrogen_bonds_accepted": 0, "angle_from_the_leaving_atom": 120}, {"atoms": "Si3–O6", "group": "O(Si)", "length_ang": 1.699, "bond_order": 0.62, "charge": -1.03, "hydrogen_bonds_accepted": 0, "angle_from_the_leaving_atom": 103}, {"atoms": "Si3–F9", "group": "F", "length_ang": 2.223, "bond_order": 0.19, "charge": -0.64, "hydrogen_bonds_accepted": 2, "angle_from_the_leaving_atom": 82}]}, {"point": "intermediate 1", "what": "an adduct", "molecules": "Si₄CH₁₂O₃F⁻ + 3 H₂O", "free_energy_at_25_C_kJ_per_mol": {"ωB97M-V": 47.0, "PBE0-D3(BJ)": 56.7, "r²SCAN-D4": 46.4, "LC-ωPBE-D3(BJ)": 57.3, "CCSD(T)": 53.1, "ωB97M-V in C-PCM": 44.1}, "energy_without_thermal_terms_by_ωB97M-V_kJ_per_mol": -35.2, "centre": "Si3", "centre's_charge": 1.79, "centre's_neighbours": [{"atoms": "Si3–C8", "group": "CH₃, which leaves", "length_ang": 1.873, "bond_order": 0.78, "charge": -0.91}, {"atoms": "Si3–O2", "group": "O(Si)", "length_ang": 1.681, "bond_order": 0.67, "charge": -1.0, "hydrogen_bonds_accepted": 0, "angle_from_the_leaving_atom": 121}, {"atoms": "Si3–O4", "group": "O(Si)", "length_ang": 1.807, "bond_order": 0.48, "charge": -1.01, "hydrogen_bonds_accepted": 1, "angle_from_the_leaving_atom": 94}, {"atoms": "Si3–O6", "group": "O(Si)", "length_ang": 1.699, "bond_order": 0.64, "charge": -0.99, "hydrogen_bonds_accepted": 1, "angle_from_the_leaving_atom": 121}, {"atoms": "Si3–F9", "group": "F", "length_ang": 1.764, "bond_order": 0.45, "charge": -0.66, "hydrogen_bonds_accepted": 0, "angle_from_the_leaving_atom": 91}]}, {"point": "saddle 2", "what": "Between the two ends of its descents, Si3–O12 forms, Si3–C8 breaks and H29 moves from O12 to C8.", "unstable_mode_per_cm": "1440i", "that_mode_mostly_changes": ["C8–H29", "O12–H29"], "free_energy_at_25_C_kJ_per_mol": {"ωB97M-V": 188.1, "PBE0-D3(BJ)": 195.0, "r²SCAN-D4": 173.4, "LC-ωPBE-D3(BJ)": 199.8, "CCSD(T)": 202.9, "ωB97M-V in C-PCM": 184.1}, "energy_without_thermal_terms_by_ωB97M-V_kJ_per_mol": 107.4, "centre": "Si3", "centre's_charge": 1.82, "centre's_neighbours": [{"atoms": "Si3–C8", "group": "CH₃, which leaves", "length_ang": 2.228, "bond_order": 0.35, "charge": -0.91}, {"atoms": "Si3–O2", "group": "O(Si)", "length_ang": 1.733, "bond_order": 0.56, "charge": -1.03, "hydrogen_bonds_accepted": 0, "angle_from_the_leaving_atom": 89}, {"atoms": "Si3–O4", "group": "O(Si)", "length_ang": 1.727, "bond_order": 0.58, "charge": -1.02, "hydrogen_bonds_accepted": 0, "angle_from_the_leaving_atom": 93}, {"atoms": "Si3–O6", "group": "O(Si)", "length_ang": 1.741, "bond_order": 0.56, "charge": -0.99, "hydrogen_bonds_accepted": 1, "angle_from_the_leaving_atom": 169}, {"atoms": "Si3–F9", "group": "F", "length_ang": 1.704, "bond_order": 0.5, "charge": -0.64, "hydrogen_bonds_accepted": 0, "angle_from_the_leaving_atom": 86}, {"atoms": "Si3–O12", "group": "OH₂", "length_ang": 1.898, "bond_order": 0.4, "charge": -0.81, "hydrogen_bonds_accepted": 0, "angle_from_the_leaving_atom": 77}], "other_changing_bonds": [{"atoms": "C8–H29", "length_ang": 1.435, "bond_order": 0.33}, {"atoms": "O12–H29", "length_ang": 1.185, "bond_order": 0.44}]}, {"point": "the products' complex", "molecules": "Si₄H₁₀O₄F⁻ + CH₄ + 2 H₂O", "free_energy_at_25_C_kJ_per_mol": {"ωB97M-V": -60.5, "PBE0-D3(BJ)": -43.7, "r²SCAN-D4": -63.8, "LC-ωPBE-D3(BJ)": -46.7, "CCSD(T)": -56.4, "ωB97M-V in C-PCM": -67.6}, "energy_without_thermal_terms_by_ωB97M-V_kJ_per_mol": -135.9, "centre": "Si3", "centre's_charge": 1.89, "centre's_neighbours": [{"atoms": "Si3–C8", "group": "CH₄, which leaves", "length_ang": 4.063, "bond_order": 0, "charge": -0.66}, {"atoms": "Si3–O2", "group": "O(Si)", "length_ang": 1.673, "bond_order": 0.66, "charge": -1.01, "hydrogen_bonds_accepted": 0}, {"atoms": "Si3–O4", "group": "O(Si)", "length_ang": 1.745, "bond_order": 0.54, "charge": -1.01, "hydrogen_bonds_accepted": 1}, {"atoms": "Si3–O6", "group": "O(Si)", "length_ang": 1.668, "bond_order": 0.67, "charge": -1.02, "hydrogen_bonds_accepted": 0}, {"atoms": "Si3–F9", "group": "F", "length_ang": 1.775, "bond_order": 0.45, "charge": -0.64, "hydrogen_bonds_accepted": 0}, {"atoms": "Si3–O12", "group": "OH", "length_ang": 1.685, "bond_order": 0.69, "charge": -0.88, "hydrogen_bonds_accepted": 1}], "imaginary_modes_counted_as_real_per_cm": ["12i"]}], "barrier": {"at_25_C_kJ_per_mol": {"ωB97M-V": 188.1, "PBE0-D3(BJ)": 195.0, "r²SCAN-D4": 173.4, "LC-ωPBE-D3(BJ)": 199.8, "CCSD(T)": 202.9, "ωB97M-V in C-PCM": 184.1}, "range_over_the_methods_kJ_per_mol": 29.5, "that_range_as_percent_of_ωB97M-V's_barrier": 16, "by_ωB97M-V_it_runs": "from the separate reactants to saddle 2", "its_parts_by_ωB97M-V_kJ_per_mol": {"energy_in_a_vacuum": 40.9, "the_continuum": 66.5, "zero_point_energy": 7.9, "thermal_enthalpy": -9.5, "minus_T_times_entropy": 82.4}, "the_same_rise_by_the_structures'_B3LYP-D4_kJ_per_mol": 229.9}, "rates": [{"celsius": 25, "barrier_by_ωB97M-V_kJ_per_mol": 188.1, "log10_of_the_rate_per_second_with_1_mol_per_L_of_etchant": {"ωB97M-V": -20.2, "PBE0-D3(BJ)": -21.4, "r²SCAN-D4": -17.6, "LC-ωPBE-D3(BJ)": -22.2, "CCSD(T)": -22.8, "ωB97M-V in C-PCM": -19.5}, "log10_of_the_dilute_rate_constant_from_the_separate_reactants_by_ωB97M-V_L_per_mol_s": -20.2}, {"celsius": 80, "barrier_by_ωB97M-V_kJ_per_mol": 201.6, "log10_of_the_rate_per_second_with_1_mol_per_L_of_etchant": {"ωB97M-V": -16.9, "PBE0-D3(BJ)": -18.0, "r²SCAN-D4": -14.8, "LC-ωPBE-D3(BJ)": -18.7, "CCSD(T)": -19.1, "ωB97M-V in C-PCM": -16.3}}], "net_reaction": {"about": "That bond's reaction with the neutral reagent, between separate molecules in the continuum with no explicit water, each at 1 mol/L but for water, which is pure. Against eight measured equilibria, ωB97M-V's net reactions are 28 kJ/mol (109%) too favourable for the four in which HF replaces a borate's OH, and 6 (47%) off on average for the rest. Against the NBS tables (Wagman et al., J. Phys. Chem. Ref. Data 11, Suppl. 2, 1982), ωB97M-V in SMD hydrates a lone HF 14 kJ/mol (43%) too weakly, and a water 4 kJ/mol (16%) too strongly, which by itself makes the side with HF too high.", "smiles": "C[Si](O[SiH3])(O[SiH3])O[SiH3] + F >> C + F[Si](O[SiH3])(O[SiH3])O[SiH3]", "free_energy_at_25_C_kJ_per_mol": {"ωB97M-V": -127.2, "PBE0-D3(BJ)": -119.4, "r²SCAN-D4": -133.6, "LC-ωPBE-D3(BJ)": -120.0, "CCSD(T)": -130.6, "ωB97M-V in C-PCM": -133.4}, "energy_without_thermal_terms_by_ωB97M-V_kJ_per_mol": -124.4}, "other_saddles_or_held_points": {"about": "These are the structures' own B3LYP-D4 energies, with no thermal terms, above the reactants' complex. None is on the paths above.", "list": [{"between": ["the reactants' complex", "the products' complex"], "is_a_saddle": true, "energy_kJ_per_mol": 199.9, "changing_bonds_ang": ["Si–C 2.23", "Si–F 1.77", "Si–O 1.91", "C–H 1.43", "O–H 1.19"]}]}, "starts_in_the_search": 7251, "doubts": ["Some of these results are doubtful; see the notes after them."], "series": ["Si–CH₃, with OH or OSiH₃ on the centre, in which what changes is the number of OSiH₃ groups on the centre", "Si(OSiH₃)₃–CH₃ with each etchant"], "structures_ang": {"the separate cluster": ["C -0.436 2.514 -1.015", "Si -0.142 0.832 -0.345", "O -1.552 0.116 0.077", "Si -2.288 -0.923 1.121", "O 0.814 0.897 0.982", "Si 1.932 0.108 1.898", "O 0.594 -0.116 -1.459", "Si 0.783 -1.652 -2.021", "H 0.515 2.979 -1.320", "H -0.908 3.155 -0.255", "H -1.099 2.469 -1.893", "H -1.984 -0.538 2.520", "H -1.806 -2.304 0.877", "H -3.748 -0.852 0.884", "H 2.375 1.025 2.972", "H 1.325 -1.108 2.493", "H 3.090 -0.284 1.059", "H -0.543 -2.267 -2.273", "H 1.557 -1.586 -3.281", "H 1.519 -2.465 -1.022"], "the reactants' complex": ["Si -3.904 -0.011 -0.151", "O -2.269 0.159 -0.176", "Si -0.746 -0.370 0.054", "O -0.129 0.390 1.369", "Si -0.287 1.869 2.107", "O 0.115 0.150 -1.257", "Si -0.294 0.835 -2.719", "C -0.632 -2.189 0.252", "F 3.880 -0.458 0.510", "O 2.233 -1.057 2.442", "O 2.573 1.694 -0.194", "O 2.597 -1.585 -1.472", "H -4.453 0.564 -1.400", "H -4.258 -1.448 -0.057", "H -4.451 0.716 1.018", "H 0.874 2.045 3.004", "H -1.544 1.889 2.891", "H -0.323 2.942 1.086", "H 0.941 0.879 -3.529", "H -1.322 0.006 -3.389", "H -0.816 2.204 -2.501", "H -1.224 -2.516 1.121", "H -1.018 -2.696 -0.646", "H 0.413 -2.499 0.406", "H 1.408 -0.627 2.158", "H 2.880 -0.839 1.716", "H 3.110 0.905 0.093", "H 1.753 1.296 -0.526", "H 1.778 -1.064 -1.488", "H 3.115 -1.185 -0.721"], "saddle 1": ["Si 0.621 -2.315 1.449", "O -0.108 -1.078 0.628", "Si 0.248 0.549 0.588", "O 1.540 0.988 -0.345", "Si 1.783 1.306 -1.944", "O 1.041 0.633 2.088", "Si 2.507 1.148 2.600", "C -1.172 1.718 0.815", "F -0.628 0.351 -1.445", "O -2.837 -1.737 0.036", "O -0.445 -2.074 -2.460", "O -3.193 0.365 -1.825", "H 2.095 -2.248 1.306", "H 0.264 -2.291 2.888", "H 0.122 -3.574 0.849", "H 0.900 2.373 -2.469", "H 1.729 0.100 -2.800", "H 3.178 1.823 -2.011", "H 2.545 1.016 4.078", "H 3.611 0.336 2.027", "H 2.742 2.573 2.246", "H -1.127 2.526 0.069", "H -2.131 1.198 0.681", "H -1.152 2.165 1.819", "H -3.109 -1.063 -0.624", "H -1.905 -1.506 0.219", "H -0.485 -1.168 -2.060", "H -1.088 -2.583 -1.945", "H -2.202 0.421 -1.733", "H -3.344 0.050 -2.729"], "intermediate 1": ["Si 3.107 -2.138 -0.106", "O 1.550 -1.683 0.136", "Si 0.773 -0.197 0.256", "O -0.821 -1.047 0.209", "Si -1.145 -2.644 0.336", "O 0.351 0.602 -1.183", "Si -0.757 0.191 -2.336", "C 0.454 0.597 1.923", "F 2.335 0.616 0.148", "O -2.803 0.681 0.879", "O -2.074 3.271 0.060", "O 0.605 3.326 -0.895", "H 3.997 -1.716 1.003", "H 3.114 -3.622 -0.168", "H 3.647 -1.616 -1.387", "H -0.593 -3.245 1.579", "H -0.658 -3.437 -0.823", "H -2.625 -2.791 0.386", "H -0.456 1.053 -3.508", "H -0.619 -1.225 -2.753", "H -2.155 0.453 -1.927", "H -0.328 0.085 2.500", "H 0.128 1.640 1.769", "H 1.376 0.636 2.523", "H -2.813 0.684 1.847", "H -2.095 0.029 0.638", "H -2.260 2.345 0.335", "H -1.137 3.278 -0.230", "H 1.246 3.525 -0.196", "H 0.657 2.349 -1.013"], "saddle 2": ["Si 2.491 -1.214 1.485", "O 1.701 -0.168 0.516", "Si 0.220 -0.351 -0.366", "O -0.192 -1.814 0.454", "Si -1.374 -2.171 1.515", "O -0.677 0.736 0.656", "Si -0.132 1.660 1.896", "C 1.360 -1.434 -1.944", "F -1.118 -0.501 -1.411", "O -1.226 2.302 -2.862", "O -2.804 1.854 -0.659", "O 0.842 1.046 -1.490", "H 1.740 -1.569 2.717", "H 3.755 -0.554 1.911", "H 2.853 -2.478 0.791", "H -1.312 -3.630 1.797", "H -2.729 -1.864 0.982", "H -1.226 -1.454 2.809", "H 0.888 2.650 1.465", "H 0.426 0.864 3.016", "H -1.307 2.411 2.411", "H 2.461 -1.377 -1.992", "H 1.120 -2.367 -1.418", "H 0.958 -1.542 -2.967", "H 0.127 1.444 -2.044", "H -1.037 3.247 -2.967", "H -3.041 2.630 -0.129", "H -2.077 1.408 -0.155", "H 1.171 -0.012 -1.912", "H -1.860 2.247 -2.104"], "the products' complex": ["Si 1.176 -1.624 -2.602", "O 0.097 -1.087 -1.488", "Si 0.079 -0.996 0.183", "O -1.450 -0.156 0.165", "Si -2.548 -0.007 -1.038", "O 0.819 0.281 0.960", "Si 2.364 0.572 1.433", "C 0.848 2.585 -1.575", "F 1.620 -1.876 0.211", "O -1.928 1.264 2.427", "O -1.884 -1.393 3.440", "O -0.599 -2.242 1.093", "H 2.482 -0.930 -2.487", "H 0.599 -1.320 -3.936", "H 1.391 -3.089 -2.508", "H -2.087 0.877 -2.139", "H -3.764 0.610 -0.443", "H -2.936 -1.319 -1.618", "H 2.382 1.939 2.011", "H 2.816 -0.380 2.480", "H 3.317 0.533 0.297", "H 0.650 1.567 -1.934", "H 0.735 3.301 -2.402", "H 0.135 2.828 -0.774", "H -1.711 0.810 1.573", "H -1.117 1.737 2.665", "H -1.945 -0.434 3.243", "H -1.455 -1.754 2.633", "H 0.041 -2.936 1.309", "H 1.873 2.639 -1.180"]}, "notes_on_the_results": {"doubts": ["The structures' own method gives a barrier 42 kJ/mol higher, so ωB97M-V's own saddle may lie elsewhere."]}, "run_times": ["search by a learned potential (OrbMol-v2) plus a model of solvation (30 atoms): 920 s on 32 vCPUs (AMD EPYC).", "convergence of saddles, with the descents to their ends, by B3LYP-D4 in C-PCM water, in PySCF, 5 runs (30 atoms): 685 to 1,905 s each on 16 vCPUs (AMD EPYC).", "relaxation of the lowest candidates by B3LYP-D4 in C-PCM water, in PySCF, 3 runs (30 atoms): 477 to 512 s each on 16 vCPUs (AMD EPYC).", "vibrations by B3LYP-D4 in C-PCM water, in PySCF, 5 runs (30 atoms): 675 to 1,010 s each on 32 vCPUs (AMD EPYC, Intel Xeon).", "search by a learned potential (OrbMol-v2) plus a model of solvation, 3 runs (10 to 20 atoms): 170 to 353 s each on 16 vCPUs (AMD EPYC, Intel Xeon).", "relaxation of the lowest candidates by B3LYP-D4 in C-PCM water, in PySCF, 2 runs (17 to 20 atoms): 205 to 213 s each on 8 vCPUs (AMD EPYC).", "vibrations by B3LYP-D4 in C-PCM water, in PySCF, 2 runs (17 to 20 atoms): 227 to 328 s each on 16 vCPUs (AMD EPYC).", "relaxation of the lowest candidates by B3LYP-D4 in C-PCM water, in PySCF, 3 runs (2 to 10 atoms): 12 to 149 s each on 4 vCPUs (AMD EPYC, Intel Xeon).", "vibrations by B3LYP-D4 in C-PCM water, in PySCF, 3 runs (2 to 10 atoms): 7 to 75 s each on 4 vCPUs (AMD EPYC, Intel Xeon).", "search by a learned potential (OrbMol-v2) plus a model of solvation, 2 runs (2 to 5 atoms): 11 to 12 s each on 4 vCPUs (AMD EPYC).", "def2-TZVPD single points in PySCF, in four functionals in SMD water, and in ωB97M-V also in C-PCM and a vacuum, 5 runs (30 atoms): 502 to 799 s each on 8 vCPUs (AMD EPYC, Intel Xeon).", "def2-TZVPD single points in PySCF, in four functionals in SMD water, and in ωB97M-V also in C-PCM and a vacuum, 5 runs (2 to 20 atoms): 11 to 327 s each on 4 vCPUs (AMD EPYC, Intel Xeon)."]}